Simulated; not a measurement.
{"formula": "Cs2UBr4F2", "space_group": "C2/m", "property": "effective masses", "method": {"name": "r²SCAN+U without spin–orbit coupling or phonons, as the bare bands' conductivity masses, averaged over each edge's carriers at 300 K", "program": "The DFT code and BoltzTraP2 26.3.1"}, "notes": ["A carrier's mass is the harmonic mean over directions.", "The distance to the next band is the least at one k-point, among the states within 0.1 eV of the edge.", "A density-of-states mass is that of one band with both spins which would hold as many carriers.", "The moments are held in their order, which a real crystal may have lost at 300 K. Another order, even of nearly the same energy, can halve or double a heavy mass.", "Values are capped at 50 mₑ. A heavier mass is only rough, and the interpolation's noise can make it far too light.", "These masses can depend strongly on the U, and with the same U two codes differed by a quarter in one of our tests. Real carriers in such a crystal may hop as small polarons, which are left out.", "In reality an actinide's 5f bands are much changed by spin–orbit coupling and by correlation, which are left out, so the figures for any edge that is made of them are only a rough guide.", "Coordinates of k are in the reciprocal axes of the conventional cell.", "The remaining notes are on the crystal's structure and ground state.", "The ground state's moments on uranium are the spins alone, without the orbital moments that spin–orbit coupling brings. The real moments on uranium, and their order, may be quite different, or they may vanish.", "In our tests on UO₂, CeO₂ and CeF₃, the gap in r²SCAN+U was about 1 to 3 eV too narrow (against the measured gaps in Chen and Kaltsoyannis, J. Phys. Chem. C 126, 11426, 2022; Lukens et al., Chemical Science, 2023; and Itoh et al., Journal of Luminescence, 2009).", "With spin–orbit coupling a gap in r²SCAN+U is usually too narrow, so it needn't be nearer the real one than the gap without.", "r²SCAN+U can choose the wrong magnetic order, or give one to a crystal that really has none."], "caution": "Some of these results are doubtful; see the notes after them.", "values": {"electron_mass_mₑ": "over 50", "electron_masses_by_direction_mₑ": {"along b": "over 50", "at 5° from a": "over 50", "at 5° from the normal to the ab plane": "over 50"}, "electron_density_of_states_mass_mₑ": 24, "effective_density_of_conduction_states_at_300_K_per_cm3": 3e+21, "conduction_bottom_at": "zone-boundary point k = (1, 0, 0)", "distance_to_the_next_conduction_band_of_its_spin_eV": 0.0, "distance_to_the_conduction_bottom_of_the_other_spin_eV": 0.64, "hole_mass_mₑ": 6.8, "hole_masses_by_direction_mₑ": {"along b": 4.2, "normal to the ab plane": 7.5, "along a": 14}, "hole_density_of_states_mass_mₑ": 3.2, "effective_density_of_valence_states_at_300_K_per_cm3": 1.4e+20, "valence_top_at": "zone-boundary point k = (0, 0, 0.5)", "distance_to_the_next_valence_band_of_its_spin_eV": 0.19, "distance_to_the_valence_top_of_the_other_spin_eV": 1.08}, "structure": {"cell": {"a": 12.526, "b": 8.203, "c": 6.13, "beta": 101.59}, "sites": [["Cs", "4i", 0.3325, 0, 0.6748], ["U", "2a", 0, 0, 0], ["Br", "8j", 0.1026, 0.252, 0.7958], ["F", "4i", 0.1339, 0, 0.2626]], "relaxed_in": "r²SCAN+U (U = 1 eV on uranium)", "starting_structure": "a calculated one, made by putting other elements into a structure from the Materials Project or the Crystallography Open Database and relaxing it with the learned potential PET-OMat"}, "ground_state": {"method": "r²SCAN+U", "program": "dft", "energy_above_hull_meV_per_atom": 25, "magnetic_order": "ferromagnetic", "kind_of_order_is_decided_in_this_method": false}, "notes_on_the_results": {"notes": ["Electrons, whose edge lies at the zone-boundary point k = (1, 0, 0): 82 mₑ along b, 170 at 5° from a and 420 at 5° from the normal to the ab plane, with a harmonic mean of 150. Their density-of-states mass, that of one band with both spins which would hold as many carriers as all their valleys do, is 24.1 mₑ. At the edge's own wavevector, the next band of its spin lies 0.01 eV higher. Among the states within 0.1 eV of the edge, that vertical distance falls to zero. The other spin's edge lies about 0.64 eV higher.", "HSE06 puts the conduction bottom at zone-boundary point k = (0.5, 0.5, 0), so the electrons' masses may differ from these.", "The remaining notes are on the crystal's structure and ground state.", "The magnetic order is undecided, since the lowest states are too close to rank with confidence.", "The gap depends on the order: in r²SCAN+U and on the same k-points, another state, with opposed spins and no net moment, has a gap that is 0.07 eV wider."], "on_the_method": {"known_error": "We have no test on magnets or on bands as narrow as its electrons' and holes', whose masses depend strongly on the functional and the U, and whose real carriers often hop as small polarons."}}, "run_times": {"this_property": ["r²SCAN+U single point with band energies, 5 runs (9 atoms, 144 k-points, spin-polarised): from 16 s (bands at 1 k-point) to 93 s (bands at 320 k-points) on 16 vCPUs, summing to 4.0 min.", "BoltzTraP2, band interpolation and Boltzmann transport (9 atoms, 6 bands, 212 irreducible k-points): 3 s on 4 vCPUs (Intel Xeon).", "Together these used 64 vCPU-minutes."]}}